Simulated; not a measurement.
{"formula": "MnGe2F6", "space_group": "C2/c", "property": "relaxed structure and formation energy", "method": {"name": "r²SCAN+U (U = 1.7 eV on Mn)", "program": "dft", "known_error": "On oxides and halides with a U in our tests, it missed measured formation enthalpies by 0.03 eV per atom and volumes by 1% on average. Its competing phases and elements may have used one too. Put on one zero, their energies agreed within 0.13 meV per atom in nine of ten, but about one magnetic run in fifty ended in another state."}, "notes": ["A learned potential took the relaxation's first steps, and DFT finished it. No distortion of lower symmetry was looked for, except any that an order of spins or orbitals brings, so the crystal may be unstable against one.", "The hull is built from a list of measured and predicted phases of these elements, in the same method. Most of those were relaxed by a learned potential and then loosely by DFT, which in a few left the potential's cell as it was.", "The energies of the metals with a U, and of O₂, F₂ and Cl₂, each have a shift that is fitted to measured formation enthalpies.", "In our tests on fluorides of Cr and Co, the method favoured the metal's higher valence by about 0.2 eV per metal atom, which bears on the energy above the hull.", "A label such as F1 counts that element's sites, in the structure's order.", "The formation energy is relative to Mn's fitted energy, diamond Ge and F₂'s fitted energy.", "In our tests on five chlorides and bromides, the gap in r²SCAN with a U was up to 1.5 eV too narrow. We have tested no fluoride, whose gap may be several eV too narrow.", "r²SCAN+U can choose the wrong magnetic order, or give one to a crystal that really has none."], "caution": "Some of these results are doubtful; see the notes after them.", "structure": {"cell": {"a": 9.235, "b": 10.943, "c": 5.589, "beta": 107.5}, "sites": [["Mn", "4e", 0, 0.0833, 0.25], ["Ge", "8f", 0.1529, 0.3759, 0.138], ["F", "8f", 0.1189, 0.3574, 0.4438], ["F", "8f", 0.1249, 0.0662, 0.6338], ["F", "8f", 0.1455, 0.2032, 0.1234]], "relaxed_in": "r²SCAN+U (U = 1.7 eV on Mn)", "before_relaxation": {"source": "a calculated one from the Alexandria database", "space_group": "C2/c", "cell": {"a": 9.375, "b": 11.543, "c": 5.543, "beta": 102.79}, "sites": [["Mn", "4e", 0, 0.0803, 0.25], ["Ge", "8f", 0.1589, 0.3778, 0.1499], ["F", "8f", 0.0964, 0.3842, 0.4568], ["F", "8f", 0.1236, 0.0601, 0.6188], ["F", "8f", 0.1459, 0.2103, 0.1656]]}}, "values": {"formation_energy_eV_per_atom": -2.388, "energy_above_hull_meV_per_atom": 120, "band_gap_eV": 4.14, "gap_is_direct": false, "least_direct_gap_eV": 4.21, "density_g_per_cm3": 3.87, "volume_Å3_per_atom": 14.96, "magnetic_order": "ferromagnetic", "kind_of_order_is_decided_in_this_method": false, "net_moment_μB_per_formula_unit": 5.0, "dimensions_of_bonding": 3, "is_polar": false, "nearest_neighbours_Å": {"Ge–F": 1.84, "Mn–F": 2.12}, "neighbours": {"Mn": "6 F (2 at 2.12, 2 at 2.14 and 2 at 2.21 Å) [MnF₆ octahedron, angles 79 to 105°]", "Ge": "4 F (2 at 1.84 to 1.89, 1 at 2.16 and 1 at 2.42 Å, the nearest two 85° apart) [GeF₄, all to one side, with angles of 73 to 152°; 1 more F at 2.83 Å]", "F1": "2 Ge at 1.84 and 2.42 Å (106° apart)", "F2": "2 Mn at 2.12 and 2.21 Å and 1 Ge at 2.16 Å", "F3": "1 Ge at 1.89 Å and 1 Mn at 2.14 Å (Ge–F–Mn 128°)"}, "shortest_distances_of_other_pairs_Å": {"Mn–Mn": 3.34, "Ge–Ge": 3.42, "Mn–Ge": 3.63}, "lowest_mixture_of_other_formulas": [{"formula": "MnGeF6", "space_group": "R-3", "share_of_atoms": 0.889, "formation_energy_eV_per_atom": -2.821, "structure_is_by_analogy": true}, {"formula": "Ge", "share_of_atoms": 0.111}], "energy_above_that_mixture_meV_per_atom": 120}, "notes_on_the_results": {"notes": ["Another state ties with parallel spins, which are shown by convention.", "Through its 6 F, Mn shares edges with 2 Mn, and corners with 6 Ge. Through its 4 F, Ge shares an edge with 1 Ge, and corners with 3 Mn.", "Another structure of this formula, one built by analogy with a form of MnGe₂O₆, in space group P2_1/c, lies 70 meV per atom below the crystal. That structure has a formation energy of −2.457 eV per atom and 17.6 Å³ per atom, and is listed with 18 atoms in its primitive cell. On its own mesh of k-points, that structure's gap is 4.0 eV in r²SCAN+U (a full calculation may find another magnetic order, and a gap that differs by about 1 eV).", "The magnetic order is undecided, since the lowest states are too close to rank with confidence.", "The gap depends on the order: in r²SCAN+U and on the same k-points, another state, with opposed spins and no net moment, has a gap that is 0.18 eV wider.", "Occupations of the d shells' natural orbitals, out of 1 for each spin, with U = 1.7 eV on Mn: Mn, majority 1.00 × 3, 0.99 × 2 and minority 0.07, 0.06, 0.02 × 3.", "The band gap is indirect, from a point near k = (0.08, 1, −0.35) to Γ. Both edges of the gap belong to the majority spin. The least direct gap within one spin lies at Γ. Here k is in the reciprocal axes of the conventional cell."]}, "run_times": {"relaxation_and_ground_state": ["The learned potential PET-OMat, first guess at the structure, which DFT may not use (18 atoms): 12 s on 4 vCPUs (AMD EPYC).", "r²SCAN+U single point, 7 runs (18 atoms, spin-polarised): from 15 s (48 k-points, light settings) to 21 s (36 k-points, light settings) on 4 vCPUs (AMD EPYC), summing to 2.2 min.", "r²SCAN+U single point, 10 runs (spin-polarised): from 9 s (36 atoms, 18 k-points, light settings) to 22 s (36 atoms, 84 k-points) on 16 vCPUs (AMD EPYC), summing to 2.1 min.", "r²SCAN+U relaxation, 2 runs (18 atoms, 36 k-points, spin-polarised): 9 s (2 steps) and 26 s (12 steps) on 16 vCPUs (AMD EPYC).", "r²SCAN+U single point with band energies, 3 runs (18 atoms, 168 k-points, spin-polarised): from 17 s (bands at 10 k-points) to 29 s (bands at 94 k-points) on 16 vCPUs (AMD EPYC), summing to 65 s.", "Together these used 71 vCPU-minutes."]}}